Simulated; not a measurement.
{"formula": "CrRh", "space_group": "Cmmm", "property": "orbital make-up of the electronic states", "method": {"name": "r²SCAN, with Löwdin's projections of the states", "program": "our DFT code", "known_error": "In our tests on 61 crystals, our DFT code and VASP agreed within 0.05 eV on a centre and 1 point on a share nine times in ten, but another choice of orbitals often changes a share by 10 to 60% of itself, and typically moves a centre by 0.1 eV, or by 0.3 for an early metal's d and 0.7 for a metal's p."}, "notes": ["Our DFT code projects the states on free atoms' orbitals, made orthogonal by Löwdin's method, and our own script averages over energy, so counts and shares are approximate.", "A shell's centre is the mean energy of the middle 80% of its filled states, over all its element's atoms, and its marks are the means around their 10% and 90% points. Its count includes its share of the bonds, so a formally empty shell has one too.", "Energies are from the Fermi level, and states are counted down to −12 eV, or −17 for Cr 3d. A shell may have gaps between its marks, so its centre is a mean and needn't be a level. Weight in a distant band can pull a mark far out, and the centre too.", "Densities of states are of both spins, and are converged to about 5%, except beside narrow peaks and in dips. Those at the Fermi level are averaged over about 0.1 eV, so beside a steep edge they take in its tail.", "The rest of the states lies in shells that aren't named, such as most elements' outer s, or in no orbital, as between the atoms. Most metals' empty p shells aren't projected on, so their neighbours' counts and shares take in part of that weight.", "The remaining notes are on the crystal's structure and ground state.", "r²SCAN can give a metal moments that are too large, or that the real one lacks, and can choose the wrong order.", "r²SCAN's large moments on Cr made several metals' volumes over 5% too large in our tests."], "values": {"filled_shells": {"Cr 3d": {"electrons_per_atom": 4.9, "centre_eV": -2.11, "lower_mark_eV": -4.5, "upper_mark_eV": -0.5}, "Rh 4d": {"electrons_per_atom": 8.3, "centre_eV": -2.96, "lower_mark_eV": -4.8, "upper_mark_eV": -1.0}}, "states_at_the_fermi_level_per_eV_per_atom": 0.8, "mean_states_per_eV_per_atom_in_ranges_from_the_fermi_level": {"−1.5 to 0 eV": 1.32, "−0.3 to 0 eV": 0.94, "0 to 0.3 eV": 0.75, "0 to 1.5 eV": 0.66}, "shares_at_the_fermi_level_percent": {"Cr 3d": 48, "Rh 4d": 39, "the rest": 14}, "states_at_the_fermi_level_per_eV_per_atom_of_its_element": {"Cr 3d": 0.76, "Rh 4d": 0.62}}, "structure": {"cell": {"a": 5.892, "b": 6.646, "c": 2.758}, "sites": [["Cr", "4g", 0.2082, 0, 0], ["Rh", "4j", 0, 0.289, 0.5]], "relaxed_in": "r²SCAN", "starting_structure": "a calculated one from the Alexandria database"}, "ground_state": {"method": "r²SCAN", "program": "our DFT code", "energy_above_hull_meV_per_atom": 0, "magnetic_order": "antiferromagnetic"}, "notes_on_the_results": {"notes": ["Within 1.5 eV of the Fermi level the density of states, per eV and atom and averaged over about 0.1 eV, is highest (1.93) at −1.15 eV. Within 1.5 eV of the Fermi level it is lowest (0.27) at +1.45 eV."]}, "run_times": {"this_property": ["Our DFT code, r²SCAN single point with density of states (8 atoms, 9×9×9 k-mesh, 16×16×16 k-mesh for the density of states, spin-polarised): 62 s on 16 vCPUs (AMD EPYC)."]}}